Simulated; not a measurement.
{"formula": "Pd3RhTe6", "space_group": "R3", "property": "electric field gradients and quadrupole couplings", "method": {"name": "r²SCAN", "program": "dft", "known_error": "In our tests on 74 crystals, 83 quadrupole couplings of various elements lay typically 10% from the measured ones, and within 25% four times in five, though small ones can be far off."}, "notes": ["Spin–orbit coupling is left out, which can move the gradients at and beside Te. In our tests it moved some heavy elements' by next to nothing, and Bi's in Bi₂Se₃ by over half."], "caution": "Some of these results are doubtful; see the notes after them.", "structure": {"cell": {"a": 6.941, "c": 17.623}, "sites": [["Pd", "3a", 0, 0, 0], ["Pd", "3a", 0, 0, 0.1968], ["Pd", "3a", 0, 0, 0.4969], ["Rh", "3a", 0, 0, 0.6954], ["Te", "9b", 0.0014, 0.6999, 0.5981], ["Te", "9b", 0.0277, 0.3545, 0.7629]], "relaxed_in": "r²SCAN", "starting_structure": "a calculated one from the Alexandria database"}, "values": {"sites": null}, "ground_state": {"method": "r²SCAN", "program": "dft", "energy_above_hull_meV_per_atom": 65, "magnetic_order": "none"}, "notes_on_the_results": {"notes": ["The gradients are for atoms at rest. Vzz is the tensor's principal value of largest size, in 10²¹ V/m², and η its asymmetry. C_Q is the size of eQVzz/h, for ¹⁰⁵Pd, which has spin 5/2 and Q = +660 mb (Stone, IAEA, INDC(NDS)-0833, 2021). A site's number counts its element's sites in the structure's order. None is given as a value, since a gradient at Pd didn't settle.", "At Pd1, Vzz = +0.68 along c and η = 0, so ¹⁰⁵Pd has C_Q = 10.9 MHz and its highest NQR line at 3.27 MHz.", "The gradient at Pd2 didn't settle, since its Vzz of about +0.33 changes by 0.09 on a coarser mesh of k-points.", "At Pd3, Vzz = +0.67 along c and η = 0, so ¹⁰⁵Pd has C_Q = 10.8 MHz and its highest NQR line at 3.23 MHz. A coarser mesh of k-points changes it by 8%.", "By Löwdin's projections, Pd1's d orbitals hold 9.21 electrons, and dxy + dx²−y² − (dxz + dyz)/2 − dz² is −0.04, with z along the axis of Vzz; Pd3's d orbitals hold 9.22 electrons, and dxy + dx²−y² − (dxz + dyz)/2 − dz² is −0.03, with z along the axis of Vzz. These counts move charge from anions to cations, so they compare only between sites with like neighbours, and to about 0.03 electron. A positive imbalance makes Vzz more positive, but uneven p orbitals, which aren't counted, often outweigh it.", "Vzz at other sites: Rh +0.55, Te1 −25.1, Te2 −27.9.", "At another element's site that isn't called unsure, a coarser mesh of k-points may change the gradient by up to a quarter, or by 0.04 × 10²¹ V/m² where it is small."]}, "run_times": {"this_property": ["r²SCAN single point with electric field gradients, 2 runs (10 atoms): 23 s (9×9×9 k-mesh) and 42 s (12×12×12 k-mesh) on 16 vCPUs (AMD EPYC).", "r²SCAN single point (10 atoms, 7×7×7 k-mesh): 75 s on 4 vCPUs (Intel Xeon).", "Together these used 22 vCPU-minutes."]}}